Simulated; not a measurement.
{"material": "NiAl₃ with Bi on 7 of 24 Al sites", "family": "alloyed compounds of solder joints and wire bonds", "design": {"compound": "NiAl3", "pad_additive": "none", "pad_percent": 20, "solder_additive": "Bi", "solder_percent": 30}, "formula": "Ni8Al17Bi7", "started_from": "a structure of the plain compound from a list of calculated crystals, which a learned potential may have relaxed", "space_group_of_that_start": "Pnma", "method": "r²SCAN, at 0 K, with the cell and atoms relaxed and without spin–orbit coupling", "check_against_measurements": {"summary": "For plain compounds the change of volume passed its check against diffraction, where differences between two missed by 1.6 percentage points (root mean square, 106 crystals), or 2.1 for those of Fe and Co (19). So did an additive's effect on it in alloys without Fe or Co, missing by 0.8 in 10 series. The heat was compared with calorimetry on 52 crystals, and on 11 additions, whose effects it missed by 3.7 kJ for each mole of atoms, against a bar of 2.5, and the energy above rivals is unchecked.", "properties": {"change of volume": {"bar": "missed, with an error in an additive's effect of 1.01 percentage points in alloys with Fe or Co, the only ones that missed, against a bar of 1 and 1.7 for predicting no change", "least_change_taken_as_resolved": "2.2 percentage points"}, "heat of reaction": {"bar": "missed, with an error in a change of 11 kJ for each mole of atoms, against a bar of 8 and 27 for predicting no change", "least_change_taken_as_resolved": "11.1 kJ/mol of atoms"}}}, "warnings": "The compound is in the lowest of the ordered structures that were tried, which isn't always the one that is known, and it may form only when hot or under pressure. Most measured compounds of Cu, Ni, Fe and Co give out more heat than is calculated, so a positive heat needn't mean that one doesn't form. The rivals are the elements and a list of binary compounds, calculated in the same way, with no solid solutions or ternary compounds. Phonons aren't tested.", "volume_change_on_forming_from_the_solid_elements_percent": -4.3, "heat_of_formation_kJ_per_mole_of_atoms": -13.97, "energy_above_its_rivals_kJ_per_mole_of_atoms": 25.2, "rivals_lowest_mixture_by_shares_of_the_atoms": {"Bi": 0.219, "Ni2Al3": 0.365, "NiAl3": 0.417}, "largest_move_of_an_atom_on_relaxing_angstrom": 1.64, "largest_strain_of_the_cells_shape_percent": 18.6, "passes_the_test_of_stability": false, "test_of_stability": "On relaxing, no atom moves by over 0.6 Å and the cell's shape strains by at most 12%. The crystal also lies at most 5 kJ for each mole of atoms above its rivals, or, if the compound without additives already lies above its own rivals, at most 5 kJ more than that.", "volume_cubic_angstrom_per_atom": 18.322, "density_g_per_cm3": 6.772, "structure_before_relaxing": {"cell_angstrom": [[8.8206, 0.0, 0.0], [-2.7148, 8.3925, 0.0], [-3.0529, -4.1962, 7.9301]], "symbols": ["Al", "Al", "Al", "Al", "Al", "Al", "Al", "Al", "Al", "Al", "Al", "Bi", "Ni", "Ni", "Ni", "Ni", "Bi", "Al", "Bi", "Bi", "Al", "Bi", "Al", "Al", "Al", "Bi", "Bi", "Al", "Ni", "Ni", "Ni", "Ni"], "fractional_positions": [[0.33615, 0.33013, 0.75], [0.04225, 0.87299, 0.55532], [0.23692, 0.06767, 0.94468], [0.31767, 0.98692, 0.44468], [0.18233, 0.51308, 0.55532], [0.26308, 0.43233, 0.05532], [0.37701, 0.70775, 0.94468], [0.45775, 0.62701, 0.44468], [0.12299, 0.79225, 0.05532], [0.41987, 0.91385, 0.75], [0.16385, 0.16987, 0.25], [0.08013, 0.58615, 0.25], [0.53287, 0.66436, 0.75], [0.08564, 0.71713, 0.75], [0.96713, 0.83564, 0.25], [0.41436, 0.78287, 0.25], [0.83615, 0.83013, 0.75], [0.54225, 0.37299, 0.55532], [0.73692, 0.56767, 0.94468], [0.81767, 0.48692, 0.44468], [0.68233, 0.01308, 0.55532], [0.76308, 0.93233, 0.05532], [0.87701, 0.20775, 0.94468], [0.95775, 0.12701, 0.44468], [0.62299, 0.29225, 0.05532], [0.91987, 0.41385, 0.75], [0.66385, 0.66987, 0.25], [0.58013, 0.08615, 0.25], [0.03287, 0.16436, 0.75], [0.58564, 0.21713, 0.75], [0.46713, 0.33564, 0.25], [0.91436, 0.28287, 0.25]]}, "structure_after_relaxing": {"cell_angstrom": [[8.7792, 0.9615, 0.7491], [-1.7805, 8.4081, 0.3242], [-2.8134, -4.1474, 7.3102]], "symbols": ["Al", "Al", "Al", "Al", "Al", "Al", "Al", "Al", "Al", "Al", "Al", "Bi", "Ni", "Ni", "Ni", "Ni", "Bi", "Al", "Bi", "Bi", "Al", "Bi", "Al", "Al", "Al", "Bi", "Bi", "Al", "Ni", "Ni", "Ni", "Ni"], "fractional_positions": [[0.28315, 0.24526, 0.66839], [0.12384, 0.91159, 0.57387], [0.3178, 0.09261, 0.90078], [0.3859, 0.92876, 0.46246], [0.10549, 0.52626, 0.53139], [0.22384, 0.37399, 0.05439], [0.35655, 0.64004, 0.92229], [0.37382, 0.56774, 0.39185], [0.27489, 0.95569, 0.12686], [0.43508, 0.82861, 0.72291], [0.18443, 0.25257, 0.32629], [0.00488, 0.61657, 0.23529], [0.37906, 0.51022, 0.63726], [0.19384, 0.79289, 0.79568], [1.12665, 0.96948, 0.329], [0.27217, 0.68655, 0.17267], [0.90446, 0.8733, 0.74437], [0.50066, 0.26951, 0.5165], [0.63415, 0.49977, 0.88083], [0.71495, 0.4887, 0.42984], [0.7395, 0.10246, 0.60768], [0.84426, 0.94261, 0.09431], [0.88434, 0.21826, 0.96173], [0.96826, 0.16605, 0.47129], [0.61979, 0.26337, 0.05873], [1.00725, 0.52109, 0.83127], [0.59824, 0.77056, 0.27349], [0.64223, 0.11546, 0.28871], [0.04955, 0.18561, 0.7634], [0.54314, 0.13894, 0.75045], [0.4145, 0.25119, 0.21341], [0.89299, 0.2939, 0.26243]]}, "additives_sites": "One ordered arrangement, the lowest that the learned potential PET-MAD found on relaxing candidates. It also gave the starting volume.", "unused_percentage": "Where the design's additive is \"none\", nothing is added, and the percentage beside it has no effect.", "run_times": ["search of arrangements with the learned potential PET-MAD (32 atoms): 324 s on 16 vCPUs (AMD EPYC).", "r²SCAN relaxation of the cell (32 atoms): 5,210 s on 16 vCPUs (Intel Xeon).", "r²SCAN relaxation of the cell (32 atoms): 3,627 s on 60 vCPUs (Intel Xeon).", "r²SCAN bands in the DFT code (32 atoms): 110 s on 60 vCPUs (Intel Xeon)."]}